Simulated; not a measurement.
{"formula": "MgMn4O8", "space_group": "R-3m", "property": "magnetic ordering temperature, exchange couplings and magnons", "method": {"name": "r²SCAN+U (U = 1.7 eV on Mn) fit to collinear orders' energies, with a classical Monte Carlo", "program": "The DFT code and UppASD 6.0.2", "known_error": "On oxides and fluorides with a U it was mostly too low, and came within a quarter of the measured ordering temperature for 7 of 9 in our first test but only 1 of 11 in a second, where it gave 0.1 to 2 times the measured one, and it was far too high for a ferromagnetic iodide."}, "notes": ["These values belong to the calculated collinear order, which may well not be the real one, and another order would have others.", "The couplings are from the energies of collinear orders, with the relaxed crystal held. 14 runs were made, in cells of up to 26 atoms. The k-meshes have 64 to 125 points.", "The magnons are from linear spin-wave theory without anisotropy.", "The Curie–Weiss temperature is much rougher than an ordering temperature, and can have the wrong sign where couplings compete.", "A coupling's neighbours are the number of such pairs that an atom of its first site has, on average.", "With a U the couplings and magnons may still be too strong. Classical spins order too low, which can hide that in the temperature.", "An element's sites are numbered as they come in the structure.", "The remaining notes are on the crystal's structure and ground state.", "In our tests on oxides, the gap in r²SCAN with a U missed measured ones by 0.5 eV on average, and was about as often too wide as too narrow.", "r²SCAN+U can choose the wrong magnetic order, or give one to a crystal that really has none."], "caution": "Some of these results are doubtful; see the notes after them.", "values": {"neel_temperature_K": 100, "mean_field_temperature_K": 211, "curie_weiss_temperature_K": -73, "model_keeps_the_order": true, "magnon_bandwidth_meV": 55, "fastest_magnon_speed_km_per_s": 1.9, "slowest_magnon_speed_km_per_s": 0.37, "mean_spins_with_what_they_induce_μB": {"Mn1": 5.0, "Mn2": 3.0}, "chief_couplings": [{"pair": "Mn1–Mn2", "distance_Å": 2.93, "neighbours": 6, "spins": "opposed", "J_meV": -7.2}, {"pair": "Mn1–Mn2", "distance_Å": 5.07, "neighbours": 6, "spins": "opposed", "J_meV": -1.1}, {"pair": "Mn1–Mn2", "distance_Å": 5.2, "neighbours": 6, "spins": "parallel", "J_meV": 0.09}, {"pair": "Mn2–Mn2", "distance_Å": 2.93, "neighbours": 4, "spins": "parallel", "J_meV": 10.9}, {"pair": "Mn2–Mn2", "distance_Å": 5.07, "neighbours": 4, "spins": "parallel", "J_meV": 0.13}, {"pair": "Mn1–Mn1", "distance_Å": 5.85, "neighbours": 6, "spins": "parallel", "J_meV": -4.6}]}, "structure": {"cell": {"a": 5.853, "c": 14.742}, "sites": [["Mg", "3a", 0, 0, 0], ["Mn", "3b", 0, 0, 0.5], ["Mn", "9d", 0.5, 0, 0.5], ["O", "6c", 0, 0, 0.2323], ["O", "18h", 0.1499, 0.8501, 0.097]], "relaxed_in": "r²SCAN+U (U = 1.7 eV on Mn)", "starting_structure": "a calculated one from the Alexandria database"}, "ground_state": {"method": "r²SCAN+U", "program": "dft", "energy_above_hull_meV_per_atom": 78, "magnetic_order": "antiferromagnetic", "kind_of_order_is_decided_in_this_method": false}, "notes_on_the_results": {"notes": ["They are fitted to E = −Σ J e·e over pairs of unit vectors, so a positive J favours parallel spins. There are 7 couplings, out to 5.9 Å, which take in those of longer bonds. Of the couplings, 1 is too small to tell from none, and taken as none. The fit has no separate term for 2 bonds within that reach, the shortest at 5.85 Å, so their couplings are either missing or taken in by others. The fit misses the energies by 0.04 meV per spin, where those energies span 39 meV per spin.", "All of one atom's couplings add up to: Mn1 +23.3, Mn2 +61.1 meV. In such a sum each counts as positive where it favours this order. In the model, parallel spins lie 25 meV per spin above this order, with the structure held.", "In the model this order is stable against every small turn, so no spiral, canting or other order lies lower.", "In one direction its order has next to no stiffness, since its layers or chains are hardly coupled or since couplings cancel, and a lone layer or chain of such spins never quite orders. So the Monte Carlo's figure is only an estimate: the temperature at which the order spreads across the finite sample that was simulated, or across one of its layers. Whether and where the real crystal orders would depend on its anisotropy and on quantum fluctuations, which are left out.", "With the same couplings, quantum spins that all had one S would have mean-field and Curie–Weiss temperatures (S + 1)/S times as large as these classical ones. But the model's moments differ in size, and if the real spins do too, no such factor holds.", "The remaining notes are on the crystal's structure and ground state.", "Another structure of this formula, one from the Materials Project in space group R-3m too but with its atoms arranged differently, lies 26 meV per atom below the crystal.", "The magnetic order is undecided, since the lowest states are too close to rank with confidence.", "The gap depends on the order: in r²SCAN+U and on the same k-points, another state, with a net moment of 4.0 μB per formula unit, has a gap that is 0.16 eV narrower."]}, "run_times": {"this_property": ["r²SCAN+U single point, 7 runs (spin-polarised): from 12 s (13 atoms, 5×5×5 k-mesh) to 21 s (26 atoms, 64 k-points) on 4 vCPUs (AMD EPYC), summing to 2.0 min.", "r²SCAN+U single point, 7 runs (26 atoms, spin-polarised): from 14 s (64 k-points) to 19 s (75 k-points) on 16 vCPUs (AMD EPYC), summing to 1.9 min.", "UppASD, classical Heisenberg Monte Carlo temperature scan with the model's ground state and spin waves (8 spins and 66 couplings per cell, supercells of some thousands of spins): 66 s on 16 vCPUs (Intel Xeon).", "Together these used 55 vCPU-minutes."]}}